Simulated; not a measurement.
{"formula": "CaMg3Si4O12", "space_group": "C2", "property": "band gap", "method": {"name": "HSE06, without phonons or spin–orbit coupling, but for the values that name the coupling", "program": "dft"}, "notes": ["HSE06's band edges were sought on its k-mesh, at points where the ground state's bands lie at or near their edges, and where its own levels pointed to a narrower gap. So a place that symmetry doesn't fix is usually taken from those bands, and is only rough.", "Coordinates of k are in the reciprocal axes of the conventional cell."], "values": {"band_gap_eV": 6.73, "gap_type": "indirect, but nearly direct", "valence_top_at": "near k = (0, 0.4, 0)", "conduction_bottom_at": "Γ", "least_direct_gap_eV": 6.74, "least_direct_gap_at": "Γ", "band_gap_with_spin_orbit_eV": 6.73}, "structure": {"cell": {"a": 9.721, "b": 8.889, "c": 5.247, "beta": 107.2}, "sites": [["Ca", "2a", 0, 0.0005, 0], ["Mg", "2a", 0, 0.6086, 0], ["Mg", "2b", 0, 0.447, 0.5], ["Mg", "2b", 0, 0.7966, 0.5], ["Si", "4c", 0.2068, 0.2908, 1.0033], ["Si", "4c", 0.2103, 0.1064, 0.5109], ["O", "4c", 0.1157, 0.6105, 0.3944], ["O", "4c", 0.1199, 0.7896, 0.8969], ["O", "4c", 0.1231, 0.4432, 0.8887], ["O", "4c", 0.1388, 0.9467, 0.4226], ["O", "4c", 0.1476, 0.2179, 0.2443], ["O", "4c", 0.1495, 0.1699, 0.7521]], "relaxed_in": "r²SCAN", "starting_structure": "a calculated one from the Materials Project"}, "ground_state": {"method": "r²SCAN", "program": "dft", "energy_above_hull_meV_per_atom": 16, "band_gap_eV": 5.67, "magnetic_order": "none"}, "notes_on_the_results": {"notes": ["At their nearest, the two edges' k-points lie 0.28 Å⁻¹ apart.", "Spin–orbit coupling doesn't change the gap in r²SCAN on this structure, and so is taken not to change HSE06's."], "on_the_method": {"known_error": "In our tests on 19 crystals other than halides to which it gave over 6 eV, HSE06 missed the measured gap, mostly an edge of absorption, by 0.65 eV on average, and was usually too narrow."}}, "run_times": {"this_property": ["HSE06 single point with band energies (20 atoms, 30 k-points, bands at 5 k-points): 22 s on 16 vCPUs (AMD EPYC).", "r²SCAN+SOC single point with band energies (20 atoms, 45 k-points, with a search for the band edges over many further k-points): 46 s on 16 vCPUs (AMD EPYC).", "Together these used 18 vCPU-minutes.", "Of these, the runs added for a study of the band edges with spin–orbit coupling (methods run: r²SCAN+SOC) used 12 vCPU-minutes.", "A calculation may also rest on runs that weren't added for it."]}}